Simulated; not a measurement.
{"formula": "C16H21N3", "space_group": "Cc", "property": "refractive index and optical absorption", "method": {"name": "r²SCAN+rVV10 by independent particles, moved to HSE06's gap, without excitons, local fields, phonons or spin–orbit coupling", "program": "dft", "known_error": "In our tests on three crystals of molecules or rare-gas atoms the refractive index was 6 to 9% too high, partly because their relaxed cells are denser than the measured ones."}, "notes": ["The onsets rest on HSE06's gap, which is too narrow in such crystals, and leave out excitons, which lower a real edge and so take back much of that error, or reverse it. In our two tests, that gap lay 0.3 and 0.4 eV above the measured edge of absorption.", "Coordinates of k are in the reciprocal axes of the conventional cell.", "The remaining notes are on the crystal's structure and ground state.", "In a crystal of molecules, the gap in r²SCAN+rVV10 was typically 35 to 45% narrower than by G₀W₀ in our tests."], "structure": {"cell": {"a": 6.048, "b": 17.366, "c": 13.367, "beta": 99.56}, "sites": [["C", "4a", 0, 0.0341, 0], ["C", "4a", 0.0379, 0.3544, 0.3594], ["C", "4a", 0.0412, 0.0716, 0.6162], ["C", "4a", 0.0519, 0.2097, 0.1537], ["C", "4a", 0.1079, 0.3969, 0.2823], ["C", "4a", 0.1049, 0.0935, 0.4391], ["C", "4a", 0.1035, 0.099, 0.067], ["C", "4a", 0.2241, 0.1682, 0.4767], ["C", "4a", 0.2276, 0.1004, 0.6971], ["C", "4a", 0.2352, 0.0574, 0.3623], ["C", "4a", 0.2804, 0.2238, 0.1773], ["C", "4a", 0.3125, 0.165, 0.8486], ["C", "4a", 0.3358, 0.1082, 0.0876], ["C", "4a", 0.3647, 0.3882, 0.8871], ["C", "4a", 0.4254, 0.1716, 0.1429], ["C", "4a", 0.4513, 0.0804, 0.6998], ["H", "4a", 0.0172, 0.0491, 0.9223], ["H", "4a", 0.1055, 0.3205, 0.6578], ["H", "4a", 0.1542, 0.3368, 0.4262], ["H", "4a", 0.1362, 0.2002, 0.5285], ["H", "4a", 0.1495, 0.0078, 0.3237], ["H", "4a", 0.2334, 0.2052, 0.4115], ["H", "4a", 0.2569, 0.0994, 0.304], ["H", "4a", 0.2839, 0.4105, 0.2858], ["H", "4a", 0.2505, 0.1997, 0.9058], ["H", "4a", 0.2653, 0.3629, 0.9401], ["H", "4a", 0.278, 0.4398, 0.854], ["H", "4a", 0.3449, 0.2739, 0.2209], ["H", "4a", 0.3189, 0.4672, 0.5026], ["H", "4a", 0.3947, 0.1568, 0.5151], ["H", "4a", 0.3679, 0.3469, 0.8258], ["H", "4a", 0.4008, 0.0387, 0.3999], ["H", "4a", 0.4425, 0.0668, 0.0582], ["H", "4a", 0.4157, 0.3823, 0.0993], ["H", "4a", 0.4335, 0.2508, 0.6794], ["H", "4a", 0.4566, 0.474, 0.1524], ["H", "4a", 0.4979, 0.0473, 0.6379], ["N", "4a", 0.111, 0.0393, 0.526], ["N", "4a", 0.1598, 0.1429, 0.77], ["N", "4a", 0.4629, 0.351, 0.5998]], "relaxed_in": "r²SCAN+rVV10", "starting_structure": "a measured one from the Crystallography Open Database"}, "values": {"refractive_index_at_long_wavelengths": 1.69, "electronic_permittivity": 2.85, "refractive_index_at_589_nm": 1.72, "refractive_index_at_589_nm_by_polarisation": {"at 8° from c": 1.68, "along b": 1.69, "nearly perpendicular to the bc plane": 1.78}, "birefringence_at_long_wavelengths": 0.089, "birefringence_at_589_nm": 0.098, "abbe_number": 32, "onset_of_direct_absorption_at_1_per_μm_eV": 4.35, "onset_above_band_gap_eV": 0.05, "onset_of_direct_absorption_at_10_per_μm_eV": 5.49, "direct_absorption_at_589_nm_per_μm": 0, "efficiency_of_an_ideal_solar_cell_0.5_μm_thick_by_direct_absorption_percent": 0.0}, "ground_state": {"method": "r²SCAN+rVV10", "program": "dft", "energy_above_hull_meV_per_atom": 152, "magnetic_order": "none"}, "notes_on_the_results": {"notes": ["Every transition is moved up by 1.07 eV, which makes the least direct gap 4.34 eV, as in HSE06. The band gap in HSE06 is 4.30 eV, and without phonons nothing is absorbed between the two.", "The transition across r²SCAN+rVV10's least direct gap, at a point near k = (0, 0.64, 0), is weak: its Kane energy 2|p|²/m is 0.03 eV, as a mean over polarisations. That is summed over the 2 transitions within about 0.03 eV of the lowest. The first transition at that point whose mean Kane energy is 1 eV or more lies 1.30 eV higher.", "Some polarisation reaches 1 per μm at 4.34 eV, and at 4.87 eV all of them do, a spread of 0.53 eV. The first polarisation lies along b and the last at 25° from c, 90° apart. In between, the strongest absorption falls back to 0.96 per μm, at 4.58 eV.", "Up to 11 eV, the mean ε₂, smoothed by 0.1 eV, has peaks of 0.25 at 4.9 eV, 2.4 at 5.7 eV, 3.7 at 6.4 eV and 3.2 at 7.2 eV.", "The remaining notes are on the crystal's structure and ground state.", "Its volume ends 7% smaller than in the measured structure from which it began. The calculation leaves out thermal and zero-point expansion."]}, "run_times": {"this_property": ["HSE06 single point with band energies (80 atoms, 12 k-points, bands at 6 k-points): 56 s on 32 vCPUs (Intel Xeon).", "r²SCAN+rVV10 single point with independent-particle optics (80 atoms, 30 k-points, 278 bands, k·p interpolation between the k-points): 1.9 min on 16 vCPUs (Intel Xeon).", "r²SCAN+rVV10 single point with independent-particle optics (80 atoms, 30 k-points, 1 k-point for the optics, 108 empty bands): 65 s on 16 vCPUs (Intel Xeon).", "Together these used 78 vCPU-minutes."]}}